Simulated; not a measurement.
{"formula": "Ba2RhSn2", "space_group": "C2/m", "property": "Bader charges", "method": {"name": "r²SCAN, with Bader's analysis of the density", "program": "our DFT code", "known_error": "In our tests on over 100 crystals, our DFT code's and VASP's mean charges of an element differed by 0.01 e in the median, and by about 0.3 e at most, in perchlorates, where our DFT code's match a calculation with all the electrons."}, "notes": ["Sites are numbered by element in the order of the structure's list, and are given only where an element's atoms differ by 0.05 e or more.", "A Bader charge is not an oxidation state: in a salt it's usually smaller, and in an alloy it also counts how the atoms share the space.", "Our own script averages the atoms' charges, and gives any maximum of the density on a bond between two like atoms of a non-metal or metalloid to those atoms.", "Electrons between the atoms, as in an electride, count as an atom's unless the density has a maximum there.", "The values leave out spin–orbit coupling."], "structure": {"cell": {"a": 12.444, "b": 4.815, "c": 11.955, "beta": 116.6}, "sites": [["Ba", "4i", 0.0139, 0, 0.1619], ["Ba", "4i", 0.1887, 0, 0.6094], ["Rh", "4i", 0.2926, 0, 0.1589], ["Sn", "4i", 0.3008, 0, 0.9371], ["Sn", "4i", 0.4961, 0, 0.6268]], "relaxed_in": "r²SCAN", "starting_structure": "a calculated one from the Open Quantum Materials Database"}, "values": {"mean_charges_e": {"Ba": 1.18, "Rh": -1.08, "Sn": -0.64}, "charges_of_unlike_sites_e": {"Sn1": -0.2, "Sn2": -1.08}, "mean_basin_volumes_Å3": {"Ba": 30.2, "Rh": 27.6, "Sn": 36.0}}, "ground_state": {"method": "r²SCAN", "program": "our DFT code", "energy_above_hull_meV_per_atom": 73, "magnetic_order": "none"}, "run_times": {"this_property": ["Our DFT code, r²SCAN single point with Bader charges (10 atoms, 288 k-points): 18 s on 16 vCPUs (AMD EPYC)."]}}